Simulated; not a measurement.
{"material": "amorphous Ti₀.₆Sc₀.₄O₁.₃₁N₀.₃₃ on Si", "family": "amorphous insulators on silicon, germanium and other cubic channels", "design": {"channel": "Si", "host": "Ti", "guest": "Sc", "share": 0.4, "nitrogen": 0.2}, "what": "one cell of amorphous Ti₀.₆Sc₀.₄O₁.₃₁N₀.₃₃", "formula": "Sc16Ti24N12O54", "method": "Quenched from the melt with the learned potential PET-MAD, which also gave the vibrations, and relaxed with its cell in r²SCAN (our DFT code). The gap with vibrations is from one snapshot, so its difference from the gap at rest is noisy. A gap is at Γ. It passes over one filled level for every 20 anions, and up to as many empty ones that are spread over fewer than ten atoms. The optical permittivity is from r²SCAN in VASP.", "check_against_measurements": {"summary": "This method failed its check, against internal photoemission from one group on 12 channels and photoemission from seven groups on silicon. Between channels, a change in the insulator's conduction edge over the channel's valence edge was 0.68 eV off (root mean square), where 0.5 was allowed and predicting no change gives 0.70. A change of insulator was 0.69 eV off for electrons, against 0.64, and 0.87 for holes, against 0.92. Without silica, both were about twice as far off as predicting no change. Against internal photoemission, the conduction edges of insulators other than silica lay 0.5 eV too low on silicon, on average, and 0.5 eV too high on germanium. Barriers for holes were 0.7 eV too high on average, and Al₂O₃'s and HfO₂'s on silicon 0.9 to 2.3 eV too high. Nine of the alloy channels weren't compared, SiGe among them. The channel's gap, which the barrier for electrons subtracts, is unchecked, as are the density, the permittivity and the bonds.", "properties": {}}, "caveats": ["By our own rule, a cell is partly crystallised if its cations' strongest Bragg peak is over half a perfect crystal's. Glassy ones have 0.15 to 0.4 of it, and some lie between.", "The hybrid's gaps of these glasses can miss those of real films by about 2 eV either way. Silica's is 9.9 eV against a measured 8.9 (Afanas'ev and Stesmans, 2000)."], "quench_ps": 14.7, "partly_crystallised": false, "density_g_cm3": 3.826, "optical_permittivity_zz": 5.692, "gap_ev": {"r2scan": 2.563, "hse06": 3.526, "dielectric_dependent_pbe0": 3.665, "dielectric_dependent_pbe0_with_vibrations": 3.353}, "cations": {"Sc": {"anions_around": 6.375, "median_bond_angstrom": 2.15}, "Ti": {"anions_around": 5.417, "median_bond_angstrom": 1.95}}, "largest_force_left_ev_angstrom": 0.04, "structure_from_learned_potential": {"lattice_angstrom": [[10.805, 0.0, 0.0], [0.0, 10.805, 0.0], [0.0, 0.0, 10.805]], "sites_fractional": [["Ti", 0.7619, 0.291, 0.931], ["Ti", 0.9752, 0.2274, 0.2253], ["Sc", 0.1134, 0.4979, 0.1943], ["Ti", 0.2659, 0.5596, 0.9766], ["O", 0.0386, 0.424, 0.6068], ["Ti", 0.9504, 0.6542, 0.9196], ["Ti", 0.2598, 0.093, 0.1984], ["Ti", 0.3089, 0.8142, 0.2874], ["N", 0.1592, 0.9356, 0.8656], ["O", 0.2788, 0.5903, 0.1715], ["O", 0.5924, 0.1908, 0.3539], ["Ti", 0.2204, 0.805, 0.7655], ["N", 0.9285, 0.9906, 0.693], ["Ti", 0.4318, 0.7461, 0.5828], ["O", 0.476, 0.363, 0.1851], ["O", 0.4073, 0.82, 0.738], ["O", 0.1353, 0.8071, 0.2405], ["O", 0.8376, 0.6512, 0.063], ["O", 0.8157, 0.4384, 0.5061], ["Ti", 0.0912, 0.3437, 0.9327], ["O", 0.2271, 0.3995, 0.0424], ["Sc", 0.2857, 0.0704, 0.9137], ["N", 0.7633, 0.1057, 0.889], ["N", 0.6591, 0.8754, 0.033], ["O", 0.2596, 0.9647, 0.09], ["Ti", 0.5499, 0.0632, 0.4806], ["Ti", 0.7303, 0.0281, 0.2766], ["Ti", 0.8161, 0.8224, 0.0711], ["O", 0.0224, 0.3409, 0.1124], ["Sc", 0.442, 0.2548, 0.6559], ["Sc", 0.2732, 0.0301, 0.5362], ["O", 0.6595, 0.9184, 0.7437], ["O", 0.2552, 0.2486, 0.3128], ["N", 0.9906, 0.2815, 0.3879], ["O", 0.3409, 0.7243, 0.4301], ["O", 0.4178, 0.782, 0.1736], ["Sc", 0.6236, 0.5424, 0.4991], ["O", 0.3497, 0.0919, 0.7182], ["O", 0.5901, 0.2348, 0.9948], ["Ti", 0.9852, 0.9135, 0.8452], ["Sc", 0.5495, 0.5115, 0.787], ["O", 0.5998, 0.6779, 0.8523], ["O", 0.5827, 0.3494, 0.5297], ["O", 0.9475, 0.5341, 0.2797], ["Sc", 0.7708, 0.5327, 0.1998], ["Sc", 0.7252, 0.7389, 0.729], ["O", 0.4744, 0.0117, 0.902], ["Sc", 0.8415, 0.41, 0.6958], ["O", 0.6219, 0.9328, 0.378], ["N", 0.456, 0.5712, 0.6098], ["Sc", 0.439, 0.3151, 0.3751], ["O", 0.8438, 0.7934, 0.8769], ["O", 0.6124, 0.0724, 0.1587], ["O", 0.7288, 0.6387, 0.3626], ["O", 0.9107, 0.5543, 0.7983], ["Ti", 0.4475, 0.5376, 0.1876], ["Ti", 0.0882, 0.5716, 0.6922], ["O", 0.9984, 0.6445, 0.5312], ["O", 0.1538, 0.4868, 0.8407], ["O", 0.3384, 0.1754, 0.0753], ["N", 0.5933, 0.1135, 0.6395], ["O", 0.0797, 0.0869, 0.2116], ["O", 0.1654, 0.2109, 0.8864], ["Ti", 0.314, 0.5399, 0.5106], ["O", 0.3072, 0.9839, 0.3332], ["Ti", 0.7647, 0.07, 0.7228], ["Sc", 0.6441, 0.2654, 0.175], ["N", 0.8293, 0.8799, 0.2569], ["O", 0.7009, 0.5597, 0.668], ["O", 0.9252, 0.3228, 0.8718], ["O", 0.7587, 0.3851, 0.0747], ["O", 0.5975, 0.7432, 0.5353], ["Ti", 0.973, 0.5005, 0.4483], ["O", 0.0112, 0.9564, 0.4222], ["Sc", 0.0071, 0.8346, 0.5703], ["Sc", 0.4194, 0.33, 0.9951], ["O", 0.1416, 0.1628, 0.546], ["Sc", 0.1601, 0.8158, 0.0396], ["N", 0.0501, 0.746, 0.7806], ["Sc", 0.5282, 0.7308, 0.0142], ["O", 0.5949, 0.6116, 0.1551], ["O", 0.1545, 0.48, 0.391], ["O", 0.3142, 0.3659, 0.5347], ["Ti", 0.006, 0.9219, 0.245], ["O", 0.7859, 0.1073, 0.4291], ["O", 0.284, 0.7264, 0.9228], ["Ti", 0.4948, 0.9791, 0.7275], ["O", 0.1894, 0.8831, 0.6081], ["O", 0.4066, 0.1593, 0.4849], ["O", 0.6905, 0.3764, 0.8106], ["N", 0.233, 0.6366, 0.637], ["Ti", 0.7287, 0.2839, 0.4561], ["O", 0.8238, 0.2249, 0.6245], ["N", 0.4353, 0.529, 0.9911], ["Sc", 0.9574, 0.119, 0.5257], ["O", 0.4355, 0.3514, 0.8079], ["O", 0.8196, 0.8069, 0.5543], ["Ti", 0.1599, 0.3016, 0.4449], ["O", 0.4481, 0.9364, 0.5489], ["O", 0.4441, 0.5077, 0.367], ["N", 0.9807, 0.8926, 0.0504], ["Ti", 0.6236, 0.0404, 0.9862], ["O", 0.7159, 0.3813, 0.3128], ["O", 0.0836, 0.6229, 0.0359], ["Ti", 0.7264, 0.7939, 0.4197], ["O", 0.825, 0.1602, 0.1922]]}, "structure_after_r2scan": {"lattice_angstrom": [[10.834, 0.05, -0.001], [0.05, 11.041, 0.112], [-0.001, 0.112, 10.524]], "sites_fractional": [["Ti", 0.7602, 0.2869, 0.9333], ["Ti", 0.971, 0.2336, 0.2236], ["Sc", 0.1147, 0.4946, 0.1915], ["Ti", 0.2687, 0.5533, 0.9718], ["O", 0.0376, 0.4266, 0.609], ["Ti", 0.9513, 0.6551, 0.9231], ["Ti", 0.2526, 0.102, 0.2001], ["Ti", 0.3051, 0.8276, 0.2926], ["N", 0.1642, 0.9276, 0.8616], ["O", 0.283, 0.5828, 0.1632], ["O", 0.5932, 0.1946, 0.359], ["Ti", 0.2228, 0.7992, 0.7614], ["N", 0.9295, 0.9901, 0.6947], ["Ti", 0.4366, 0.745, 0.5808], ["O", 0.4741, 0.359, 0.1841], ["O", 0.4096, 0.8178, 0.739], ["O", 0.1372, 0.808, 0.2493], ["O", 0.8366, 0.6561, 0.0687], ["O", 0.8162, 0.4351, 0.5065], ["Ti", 0.0916, 0.3427, 0.9279], ["O", 0.227, 0.3961, 0.0426], ["Sc", 0.2817, 0.0682, 0.9126], ["N", 0.7603, 0.1019, 0.8927], ["N", 0.6563, 0.8735, 0.0357], ["O", 0.2357, 0.9781, 0.0908], ["Ti", 0.546, 0.063, 0.4793], ["Ti", 0.7378, 0.0314, 0.2793], ["Ti", 0.8145, 0.8226, 0.0709], ["O", 0.0213, 0.3455, 0.1074], ["Sc", 0.4425, 0.2516, 0.6573], ["Sc", 0.271, 0.0343, 0.5429], ["O", 0.6597, 0.9172, 0.744], ["O", 0.2505, 0.254, 0.3126], ["N", 0.9916, 0.2852, 0.3891], ["O", 0.3508, 0.7241, 0.4253], ["O", 0.3853, 0.7981, 0.1526], ["Sc", 0.629, 0.5383, 0.4963], ["O", 0.3503, 0.0896, 0.72], ["O", 0.5907, 0.2323, 0.9946], ["Ti", 0.99, 0.9083, 0.8458], ["Sc", 0.5527, 0.5096, 0.789], ["O", 0.5992, 0.6761, 0.8534], ["O", 0.5819, 0.3488, 0.5383], ["O", 0.9446, 0.5261, 0.2739], ["Sc", 0.7656, 0.5316, 0.1993], ["Sc", 0.7235, 0.7379, 0.7269], ["O", 0.471, 0.0045, 0.9072], ["Sc", 0.8468, 0.4097, 0.6996], ["O", 0.6288, 0.937, 0.3821], ["N", 0.4615, 0.5728, 0.6102], ["Sc", 0.4367, 0.3155, 0.376], ["O", 0.8461, 0.7934, 0.8766], ["O", 0.6134, 0.0725, 0.1641], ["O", 0.7309, 0.6409, 0.3606], ["O", 0.9145, 0.5498, 0.808], ["Ti", 0.4476, 0.5297, 0.1801], ["Ti", 0.0882, 0.5758, 0.689], ["O", 0.9966, 0.6434, 0.5295], ["O", 0.1557, 0.4834, 0.838], ["O", 0.343, 0.1711, 0.0751], ["N", 0.5925, 0.11, 0.6384], ["O", 0.071, 0.0948, 0.2123], ["O", 0.1686, 0.2121, 0.8849], ["Ti", 0.3219, 0.5376, 0.5113], ["O", 0.3053, 0.9923, 0.3348], ["Ti", 0.7647, 0.0674, 0.7241], ["Sc", 0.6435, 0.2657, 0.1781], ["N", 0.8346, 0.8854, 0.257], ["O", 0.7064, 0.5608, 0.6689], ["O", 0.9246, 0.3158, 0.8709], ["O", 0.7532, 0.3876, 0.0731], ["O", 0.6019, 0.7441, 0.5377], ["Ti", 0.9722, 0.5008, 0.4474], ["O", 0.0137, 0.9626, 0.4246], ["Sc", 0.0097, 0.8335, 0.564], ["Sc", 0.4167, 0.3242, 0.9934], ["O", 0.142, 0.1665, 0.5527], ["Sc", 0.1767, 0.8109, 0.0449], ["N", 0.0513, 0.7435, 0.7769], ["Sc", 0.5209, 0.7377, 0.01], ["O", 0.5851, 0.6194, 0.1546], ["O", 0.1533, 0.4819, 0.3907], ["O", 0.3165, 0.3674, 0.5382], ["Ti", 0.0093, 0.9266, 0.2356], ["O", 0.7925, 0.1127, 0.4278], ["O", 0.2878, 0.7195, 0.9213], ["Ti", 0.4958, 0.9729, 0.7295], ["O", 0.1934, 0.8795, 0.6007], ["O", 0.4036, 0.16, 0.4842], ["O", 0.6923, 0.3733, 0.8088], ["N", 0.2344, 0.6355, 0.6352], ["Ti", 0.7257, 0.2819, 0.4648], ["O", 0.8226, 0.2234, 0.6277], ["N", 0.4366, 0.5215, 0.9839], ["Sc", 0.9613, 0.1171, 0.5277], ["O", 0.4395, 0.3511, 0.8059], ["O", 0.8226, 0.8075, 0.5534], ["Ti", 0.1567, 0.3057, 0.4495], ["O", 0.4468, 0.9369, 0.5484], ["O", 0.4438, 0.5036, 0.367], ["N", 0.9853, 0.8911, 0.0515], ["Ti", 0.6198, 0.0384, 0.9908], ["O", 0.7047, 0.3868, 0.3168], ["O", 0.0853, 0.6238, 0.0365], ["Ti", 0.7283, 0.7942, 0.4173], ["O", 0.8213, 0.1682, 0.1876]]}, "run_times": ["r²SCAN and HSE06 on the channel's crystal in our DFT code (8 atoms): 26 s on 16 vCPUs (Intel Xeon).", "melt, quench and vibrations of the glass with PET-MAD, 6 runs (106 atoms): 2,267 to 3,290 s each on 4 vCPUs (AMD EPYC).", "r²SCAN relaxation of the glass in our DFT code, 6 runs (106 atoms): 126 to 557 s each on 16 vCPUs (AMD EPYC, Intel Xeon).", "levels of the glass in our DFT code, once with HSE06 and twice with dielectric-dependent PBE0, 6 runs (106 atoms): 236 to 696 s each on 16 vCPUs (AMD EPYC, Intel Xeon).", "melt and quench of the insulator on the channel with PET-MAD, 10 runs (221 atoms): 490 to 2,471 s each on 16 vCPUs (AMD EPYC, Intel Xeon).", "r²SCAN relaxation of the stack in our DFT code, 10 runs (221 atoms): 109 to 397 s each on 16 vCPUs (AMD EPYC, Intel Xeon)."]}